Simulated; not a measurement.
{"formula": "Y2Pt3Al", "space_group": "P6_3/mmc", "property": "electric field gradients and quadrupole couplings", "method": {"name": "r²SCAN", "program": "dft", "known_error": "These runs use's own PAW data, which differ from the ground state's."}, "notes": ["The gradients are for atoms at rest. Vzz is the tensor's principal value of largest size. A coupling is the size of eQVzz/h, for the isotope's tabulated quadrupole moment Q (Stone, IAEA, INDC(NDS)-0833, 2021).", "Spin–orbit coupling is left out, which can move the gradients at and beside Pt. In our tests it moved some heavy elements' by next to nothing, and Bi's in Bi₂Se₃ by over half.", "We haven't compared a gradient at Pt with measurement, so the known error doesn't cover it."], "caution": "Some of these results are doubtful; see the notes after them.", "values": {"sites": {"Y": {"Vzz_1e21_V_per_m2": 1.77, "asymmetry": 0.0}, "Pt": {"Vzz_1e21_V_per_m2": -12.3, "asymmetry": 0.71, "Vzz_axis": "at right angles to c"}, "Al": {"Vzz_1e21_V_per_m2": -0.94, "asymmetry": 0.0, "isotope": "27Al", "quadrupole_coupling_size_MHz": 3.32, "highest_NQR_line_MHz": 0.996}}}, "structure": {"cell": {"a": 5.549, "c": 8.299}, "sites": [["Y", "4f", "1/3", "2/3", 0.0602], ["Pt", "6h", 0.832, 0.664, 0.25], ["Al", "2a", 0, 0, 0]], "relaxed_in": "r²SCAN", "starting_structure": "a calculated one from the Alexandria database"}, "ground_state": {"method": "r²SCAN", "program": "dft", "energy_above_hull_meV_per_atom": 49, "magnetic_order": "none"}, "notes_on_the_results": {"notes": ["By Löwdin's projections in the DFT code, Pt's d orbitals hold 8.95 electrons, and dxy + dx²−y² − (dxz + dyz)/2 − dz² is +0.09, with z along the axis of Vzz. These counts move charge from anions to cations, so they compare only between sites with like neighbours, and to about 0.03 electron. A positive imbalance makes Vzz more positive, but uneven p orbitals, which aren't counted, often outweigh it.", "The gradient at Pt is what is left of large parts that cancel.", "At Y and Al, a coarser mesh of k-points may change the gradient by up to a quarter, or by 0.04 × 10²¹ V/m² where it is small."]}, "run_times": {"this_property": ["r²SCAN single point with electric field gradients (12 atoms, 1,152 k-points): 37 s on 4 vCPUs (Intel Xeon).", "r²SCAN single point with electric field gradients on a coarser k-mesh as a check (12 atoms, 486 k-points): 27 s on 4 vCPUs (Intel Xeon).", "r²SCAN single point (12 atoms, 486 k-points): 32 s on 4 vCPUs (Intel Xeon).", "Together these used 6.4 vCPU-minutes."]}}